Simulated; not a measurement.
{"material": "amorphous Be₂Nd₂O₅ on GaN", "family": "amorphous insulators on GaN and silicon carbide", "design": {"channel": "GaN", "host": "Be", "guest": "Nd", "share": 0.5, "nitrogen": 0}, "what": "one cell of amorphous Be₂Nd₂O₅", "formula": "Be26Nd26O65", "method": "Quenched from the melt with the learned potential PET-MAD, which also gave the vibrations, and relaxed with its cell in r²SCAN (our DFT code). The gap with vibrations is from one snapshot, so its difference from the gap at rest is noisy. A gap is at Γ. It passes over one filled level for every 20 anions, and up to as many empty ones that are spread over fewer than ten atoms. The optical permittivity is from r²SCAN in VASP.", "check_against_measurements": {"summary": "Barriers for holes were compared with 18 photoemission values from three groups, mostly of simple oxides on GaN. A change of insulator within one group's values was 0.63 eV off, against 1.03 eV for predicting no change, but among the metal oxides alone it was hardly better than predicting no change. Barriers for electrons failed the same check (1.6 eV off, no better than no change), and oxynitrides, the interface's own dipole and the other properties are unchecked.", "properties": {"barrier for holes": {"bar": "missed, with an error in a change of 0.63 eV, where 0.5 was allowed and predicting no change gives 1.03", "least_change_taken_as_resolved": "0.65 eV"}}, "failed": {"barrier for electrons": "an error in a change of 1.63 eV, against a bar of 0.50 and 1.60 for predicting no change"}}, "known_limit": "Against 12 measured cases on GaN and SiC, ten of this method's conduction edges were within about 0.8 eV, as often high as low. MgO's was about 3 eV too low, and that of an oxide of Al and Ti 1.5 eV too high. So a change in the barrier for electrons between insulators was no better than predicting none. Where our DFT code holds a lanthanide's 4f shell in the core, it uses pslibrary's PAW files with an added f projector. That projector was set by agreement with VASP, so a repeat in VASP isn't wholly independent.", "caveats": ["The learned potential treated Nd as La. DFT has Nd with its 4f shell in the core, so the edges leave out any 4f levels.", "By our own rule, a cell is partly crystallised if its cations' strongest Bragg peak is over half a perfect crystal's. Glassy ones have 0.15 to 0.4 of it, and some lie between.", "The hybrid's gaps of these glasses can miss those of real films by about 2 eV either way. Silica's is 9.9 eV against a measured 8.9 (Afanas'ev and Stesmans, 2000), and MgO's barriers on GaN are 2.3 eV for holes and 0.1 for electrons, against a measured 1.2 and 2.8 (Supardan and colleagues, 2019)."], "quench_ps": 14.1, "partly_crystallised": false, "density_g_cm3": 5.634, "optical_permittivity_zz": 3.718, "gap_ev": {"r2scan": 4.16, "hse06": 5.162, "dielectric_dependent_pbe0": 6.079, "dielectric_dependent_pbe0_with_vibrations": 5.708}, "cations": {"Be": {"anions_around": 3.5, "median_bond_angstrom": 1.596}, "Nd": {"anions_around": 7.115, "median_bond_angstrom": 2.45}}, "largest_force_left_ev_angstrom": 0.015, "structure_from_learned_potential": {"lattice_angstrom": [[11.568, 0.0, 0.0], [0.0, 11.568, 0.0], [0.0, 0.0, 11.568]], "sites_fractional": [["O", 0.2168, 0.5749, 0.6158], ["O", 0.1345, 0.8313, 0.6876], ["O", 0.3324, 0.3222, 0.9068], ["Nd", 0.6849, 0.4344, 0.1184], ["Be", 0.7652, 0.3382, 0.3572], ["O", 0.346, 0.9774, 0.8292], ["O", 0.8036, 0.1197, 0.5297], ["Be", 0.076, 0.0812, 0.8886], ["Nd", 0.1901, 0.637, 0.2041], ["Be", 0.0709, 0.9433, 0.6662], ["O", 0.3209, 0.4661, 0.2644], ["Be", 0.5047, 0.5573, 0.6653], ["Be", 0.9274, 0.4554, 0.5538], ["O", 0.4537, 0.5233, 0.7991], ["Be", 0.5445, 0.9648, 0.3714], ["O", 0.1577, 0.1845, 0.5169], ["Be", 0.8042, 0.3523, 0.7516], ["Nd", 0.5601, 0.131, 0.1646], ["Be", 0.9098, 0.4885, 0.3376], ["Be", 0.7459, 0.0853, 0.4145], ["O", 0.9442, 0.855, 0.0384], ["O", 0.7823, 0.6319, 0.0234], ["O", 0.8771, 0.7822, 0.4911], ["O", 0.1236, 0.9844, 0.9796], ["Be", 0.4062, 0.5752, 0.3011], ["Nd", 0.5277, 0.339, 0.843], ["O", 0.0167, 0.0222, 0.1804], ["O", 0.5346, 0.8439, 0.4288], ["O", 0.1806, 0.0127, 0.3537], ["O", 0.1153, 0.3796, 0.9057], ["O", 0.9024, 0.345, 0.3629], ["Be", 0.6983, 0.4308, 0.5697], ["O", 0.7631, 0.6576, 0.7266], ["Nd", 0.9022, 0.6824, 0.164], ["Nd", 0.2654, 0.542, 0.8379], ["O", 0.5675, 0.7966, 0.9975], ["Nd", 0.9441, 0.4921, 0.9261], ["Nd", 0.6159, 0.1175, 0.6341], ["O", 0.6966, 0.6531, 0.4341], ["O", 0.819, 0.0474, 0.3097], ["O", 0.0078, 0.0146, 0.767], ["O", 0.885, 0.8285, 0.8021], ["O", 0.2473, 0.8533, 0.1727], ["O", 0.4024, 0.2343, 0.2339], ["Nd", 0.9203, 0.2089, 0.1816], ["Be", 0.362, 0.3821, 0.603], ["Nd", 0.2171, 0.0654, 0.1667], ["O", 0.0286, 0.5247, 0.273], ["O", 0.6109, 0.0714, 0.4122], ["O", 0.7735, 0.0163, 0.8204], ["O", 0.5474, 0.9379, 0.6617], ["Nd", 0.064, 0.6867, 0.5577], ["Nd", 0.3778, 0.8599, 0.0182], ["Be", 0.2152, 0.3079, 0.8367], ["Nd", 0.3116, 0.8508, 0.3708], ["O", 0.2902, 0.7417, 0.8731], ["Nd", 0.753, 0.8741, 0.9748], ["O", 0.9096, 0.5577, 0.4695], ["Nd", 0.7873, 0.189, 0.924], ["O", 0.8217, 0.4223, 0.6295], ["O", 0.1284, 0.2518, 0.1964], ["Be", 0.8859, 0.9592, 0.7852], ["Be", 0.8273, 0.6642, 0.458], ["O", 0.7565, 0.4574, 0.8393], ["Be", 0.0368, 0.2632, 0.8766], ["O", 0.4871, 0.9492, 0.2491], ["O", 0.2538, 0.3643, 0.703], ["O", 0.2705, 0.4076, 0.4918], ["O", 0.6266, 0.4918, 0.6596], ["O", 0.1459, 0.1857, 0.8136], ["O", 0.9917, 0.6323, 0.7722], ["O", 0.7055, 0.2571, 0.7483], ["Nd", 0.466, 0.3518, 0.3901], ["O", 0.6144, 0.2684, 0.0146], ["Be", 0.4168, 0.5788, 0.0862], ["Be", 0.1801, 0.4348, 0.6053], ["Be", 0.8796, 0.7033, 0.7636], ["Nd", 0.3044, 0.1441, 0.6747], ["O", 0.9261, 0.2995, 0.7958], ["O", 0.524, 0.525, 0.032], ["Be", 0.0183, 0.9606, 0.0646], ["Nd", 0.083, 0.7943, 0.8896], ["O", 0.0517, 0.9952, 0.5462], ["Be", 0.7448, 0.5245, 0.7189], ["O", 0.5183, 0.6974, 0.6853], ["Be", 0.7823, 0.9774, 0.203], ["O", 0.7655, 0.8447, 0.2039], ["O", 0.5459, 0.5319, 0.3088], ["O", 0.4427, 0.2688, 0.5842], ["Be", 0.6731, 0.532, 0.3719], ["Nd", 0.602, 0.6364, 0.8798], ["O", 0.4793, 0.1502, 0.8003], ["Be", 0.4192, 0.0719, 0.8897], ["O", 0.4283, 0.5003, 0.5718], ["O", 0.1139, 0.766, 0.3734], ["Nd", 0.5931, 0.7457, 0.2627], ["O", 0.7033, 0.278, 0.2561], ["O", 0.9907, 0.1638, 0.9646], ["Nd", 0.6622, 0.796, 0.5891], ["O", 0.3355, 0.6403, 0.4061], ["Nd", 0.1268, 0.3512, 0.3736], ["O", 0.2903, 0.9837, 0.5485], ["Nd", 0.3637, 0.839, 0.6939], ["O", 0.2948, 0.5442, 0.0428], ["Be", 0.3175, 0.5541, 0.5143], ["O", 0.681, 0.4049, 0.4428], ["Nd", 0.9853, 0.9267, 0.3698], ["Be", 0.1772, 0.049, 0.4863], ["O", 0.0487, 0.4049, 0.57], ["O", 0.4164, 0.064, 0.0246], ["O", 0.7873, 0.5296, 0.2749], ["Nd", 0.2904, 0.347, 0.0979], ["O", 0.7541, 0.0473, 0.0905], ["O", 0.4122, 0.6695, 0.1881], ["O", 0.0539, 0.6387, 0.0369], ["O", 0.86, 0.3529, 0.0557], ["Nd", 0.9765, 0.189, 0.6155]]}, "structure_after_r2scan": {"lattice_angstrom": [[11.221, -0.073, 0.156], [-0.073, 11.658, 0.214], [0.156, 0.214, 11.327]], "sites_fractional": [["O", 0.2137, 0.5724, 0.6076], ["O", 0.1374, 0.8296, 0.6777], ["O", 0.3337, 0.2987, 0.9111], ["Nd", 0.6837, 0.433, 0.1183], ["Be", 0.7585, 0.3362, 0.362], ["O", 0.3439, 0.9836, 0.8276], ["O", 0.8088, 0.13, 0.5306], ["Be", 0.0798, 0.0803, 0.8898], ["Nd", 0.1956, 0.6405, 0.1999], ["Be", 0.0768, 0.9439, 0.6622], ["O", 0.3232, 0.4648, 0.257], ["Be", 0.4989, 0.5596, 0.6665], ["Be", 0.9291, 0.4553, 0.5503], ["O", 0.4418, 0.5222, 0.8003], ["Be", 0.539, 0.963, 0.3879], ["O", 0.163, 0.1893, 0.5124], ["Be", 0.8068, 0.3552, 0.7559], ["Nd", 0.5541, 0.1322, 0.1696], ["Be", 0.9133, 0.4846, 0.3303], ["Be", 0.7458, 0.0857, 0.4211], ["O", 0.942, 0.8573, 0.0398], ["O", 0.7796, 0.6215, 0.0226], ["O", 0.8738, 0.7811, 0.4945], ["O", 0.1326, 0.984, 0.9808], ["Be", 0.4094, 0.5713, 0.2877], ["Nd", 0.5287, 0.3423, 0.8445], ["O", 0.0185, 0.0174, 0.1843], ["O", 0.5197, 0.841, 0.4476], ["O", 0.1863, 0.0136, 0.3543], ["O", 0.1185, 0.3799, 0.9098], ["O", 0.9007, 0.3411, 0.3565], ["Be", 0.6922, 0.4308, 0.5772], ["O", 0.7625, 0.6561, 0.7247], ["Nd", 0.8965, 0.6831, 0.1597], ["Nd", 0.2525, 0.5493, 0.83], ["O", 0.5674, 0.794, 0.9773], ["Nd", 0.9442, 0.4917, 0.9331], ["Nd", 0.6224, 0.118, 0.643], ["O", 0.6946, 0.6539, 0.429], ["O", 0.8166, 0.0416, 0.3139], ["O", 0.0168, 0.0085, 0.7711], ["O", 0.8743, 0.8302, 0.8033], ["O", 0.2532, 0.8517, 0.1748], ["O", 0.3899, 0.23, 0.2312], ["Nd", 0.9262, 0.2015, 0.1838], ["Be", 0.3696, 0.3861, 0.5983], ["Nd", 0.2256, 0.0658, 0.1634], ["O", 0.0381, 0.5212, 0.268], ["O", 0.6081, 0.0668, 0.429], ["O", 0.7782, 0.0266, 0.8228], ["O", 0.5648, 0.9351, 0.6767], ["Nd", 0.0598, 0.6869, 0.5618], ["Nd", 0.3763, 0.8562, 0.0094], ["Be", 0.22, 0.3082, 0.8353], ["Nd", 0.307, 0.8535, 0.3738], ["O", 0.284, 0.7455, 0.8678], ["Nd", 0.7473, 0.8838, 0.977], ["O", 0.9139, 0.5593, 0.4641], ["Nd", 0.7844, 0.192, 0.9289], ["O", 0.8213, 0.4296, 0.633], ["O", 0.1264, 0.2476, 0.195], ["Be", 0.8868, 0.9608, 0.7852], ["Be", 0.8274, 0.6633, 0.4575], ["O", 0.7577, 0.4566, 0.847], ["Be", 0.0367, 0.2635, 0.8797], ["O", 0.4879, 0.9481, 0.2613], ["O", 0.2593, 0.3672, 0.703], ["O", 0.2757, 0.4096, 0.4858], ["O", 0.622, 0.4908, 0.6719], ["O", 0.1433, 0.1893, 0.8079], ["O", 0.9935, 0.6367, 0.7772], ["O", 0.7056, 0.2616, 0.7517], ["Nd", 0.4712, 0.3497, 0.3809], ["O", 0.6124, 0.2672, 0.018], ["Be", 0.4155, 0.5699, 0.0758], ["Be", 0.1823, 0.4321, 0.5996], ["Be", 0.8771, 0.7053, 0.7685], ["Nd", 0.3089, 0.1496, 0.6759], ["O", 0.928, 0.3017, 0.7994], ["O", 0.52, 0.5039, 0.0236], ["Be", 0.0224, 0.959, 0.0673], ["Nd", 0.0804, 0.8006, 0.887], ["O", 0.049, 0.0038, 0.5456], ["Be", 0.7472, 0.5235, 0.7213], ["O", 0.5135, 0.697, 0.6861], ["Be", 0.7764, 0.9735, 0.2074], ["O", 0.7554, 0.8406, 0.2044], ["O", 0.5501, 0.5312, 0.2987], ["O", 0.4508, 0.2733, 0.5798], ["Be", 0.6753, 0.5327, 0.3681], ["Nd", 0.6004, 0.6312, 0.8767], ["O", 0.4841, 0.153, 0.7995], ["Be", 0.4187, 0.0742, 0.8921], ["O", 0.4348, 0.5058, 0.5627], ["O", 0.1108, 0.7667, 0.3754], ["Nd", 0.581, 0.7481, 0.2762], ["O", 0.6755, 0.2813, 0.2707], ["O", 0.9906, 0.1597, 0.9701], ["Nd", 0.665, 0.7941, 0.5905], ["O", 0.3389, 0.643, 0.3887], ["Nd", 0.1311, 0.3524, 0.3681], ["O", 0.2961, 0.9927, 0.5533], ["Nd", 0.3721, 0.8501, 0.6922], ["O", 0.288, 0.5445, 0.034], ["Be", 0.3211, 0.5551, 0.503], ["O", 0.678, 0.4085, 0.4484], ["Nd", 0.9883, 0.928, 0.3752], ["Be", 0.1827, 0.0563, 0.4852], ["O", 0.0485, 0.3963, 0.566], ["O", 0.4172, 0.0546, 0.0298], ["O", 0.7907, 0.527, 0.2709], ["Nd", 0.2813, 0.3518, 0.0924], ["O", 0.7471, 0.0487, 0.0944], ["O", 0.4194, 0.666, 0.1686], ["O", 0.0538, 0.6439, 0.0331], ["O", 0.8608, 0.3466, 0.0599], ["Nd", 0.9824, 0.19, 0.6209]]}, "run_times": ["r²SCAN and HSE06 on the channel's crystal in our DFT code (4 atoms): 11 s on 16 vCPUs (Intel Xeon).", "melt, quench and vibrations of the glass with PET-MAD, 6 runs (117 atoms): 1,978 to 2,668 s each on 4 vCPUs (AMD EPYC).", "r²SCAN relaxation of the glass in our DFT code, 6 runs (117 atoms): 189 to 383 s each on 16 vCPUs (AMD EPYC, Intel Xeon).", "levels of the glass in our DFT code, once with HSE06 and twice with dielectric-dependent PBE0, 6 runs (117 atoms): 188 to 441 s each on 16 vCPUs (AMD EPYC, Intel Xeon).", "melt and quench of the insulator on the channel with PET-MAD, 10 runs (294 atoms): 1,024 to 3,046 s each on 16 vCPUs (AMD EPYC).", "r²SCAN relaxation of the stack in our DFT code, 10 runs (384 atoms): 385 to 905 s each on 16 vCPUs (AMD EPYC, Intel Xeon)."]}